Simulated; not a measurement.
{"formula": "Tl3CdMn2F9", "space_group": "P-3m1", "property": "altermagnetism and spin splitting", "method": {"name": "r²SCAN+U (U = 1.7 eV on Mn)", "program": "dft", "known_error": "Its classing of a given order agreed with a second analysis for all 137 antiferromagnets in our tests, so it is as sure as the calculated order and structure."}, "notes": ["In the calculated order, spins are opposed in all of the Mn–Mn pairs at 4.23 Å and in none at 6.07 Å. The real crystal's pattern can be another.", "The values leave out spin–orbit coupling.", "The remaining notes are on the crystal's structure and ground state.", "In our tests on five chlorides and bromides, the gap in r²SCAN with a U was up to 1.5 eV too narrow. We have tested no fluoride, whose gap may be several eV too narrow.", "With spin–orbit coupling a gap in r²SCAN+U is usually too narrow, so it needn't be nearer the real one than the gap without.", "r²SCAN+U can choose the wrong magnetic order, or give one to a crystal that really has none."], "caution": "The crystal's structure or ground state is in some doubt; see the notes after the results.", "values": {"is_altermagnet": false, "largest_spin_moment_within_a_sphere_μB": 4.24}, "structure": {"cell": {"a": 6.072, "c": 7.444}, "sites": [["Tl", "1a", 0, 0, 0], ["Tl", "2d", "1/3", "2/3", 0.3347], ["Cd", "1b", 0, 0, 0.5], ["Mn", "2d", "1/3", "2/3", 0.8407], ["F", "3e", 0.5, 0, 0], ["F", "6i", 0.1713, 0.8287, 0.674]], "relaxed_in": "r²SCAN+U (U = 1.7 eV on Mn)", "starting_structure": "a calculated one from the Alexandria database"}, "ground_state": {"method": "r²SCAN+U", "program": "dft", "energy_above_hull_meV_per_atom": 0, "magnetic_order": "antiferromagnetic"}, "notes_on_the_results": {"notes": ["It isn't an altermagnet, since an inversion takes one spin's atoms to the other's, which makes the two spins' bands the same at every k-point. None of the orders that were searched is one.", "The remaining notes are on the crystal's structure and ground state.", "In rougher runs, whose k-points may differ, another magnetic order lies only 1.5 meV per Mn above the one that is given, and has a gap in r²SCAN+U that is about 0.4 eV narrower."]}}